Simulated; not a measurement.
{"series": "SiHOCH(CH3)2* → SiOCH(CH3)2* + H*, on the clean faces of conductors", "what_changes": "the face", "about": "These values are gathered from the members' own records, and the series may have further members that aren't given here. A pair of members is compared in the methods that have both. The methods disagree on it if two put it in opposite orders, each by more than any stated margin, and it's otherwise too close to tell if one is within that margin. Signs are counted likewise. A percentage is null where the mean size is within the margin. Agreement between methods doesn't show that they're right.", "quantities": [{"quantity": "the reaction's energy, in eV", "methods_and_checks": ["Plane-wave PAW DFT. rev-vdW-DF2 made the structures and vibrations, from starts that learned potentials proposed, and r²SCAN+rVV10, optB88-vdW and RPBE are single points on those structures. optB88-vdW is close kin to rev-vdW-DF2, so their agreement shows little, and RPBE has no dispersion, so it binds large fragments too weakly. A star marks what is adsorbed. Each fragment is alone in its cell on a clean face, where a film that grows is crowded and rough. Energies are electronic, with no zero-point energy unless they say so. Against 9 binding energies of H, O and small molecules on Ru, Rh and Ir, derived from measurements, the mean absolute error was 0.33 eV (29% of the mean size) in rev-vdW-DF2, 0.49 (43%) in r²SCAN+rVV10, 0.33 (29%) in optB88-vdW and 0.29 (25%) in RPBE. In rev-vdW-DF2, all of them were too strong. RPBE's error is mostly that of NH₃ and two alkanes, which it binds too weakly or not at all. In rev-vdW-DF2, 7 differences between them of over 0.2 eV (0.61 on average) were 25% off, and 100% had the right sign. So rev-vdW-DF2 missed our pass mark (0.2 eV and 25%, with differences under 50% off and 85% right in sign). Trends between faces are barely tested. No measured case had a halogen, a precursor or a large ligand, or was on Mo or a compound."], "members": [{"member": "C49-TiSi₂(021)", "note": "SiHOCH(CH3)2* moves an atom of the slab by 1.03 Å, so it doesn't simply lie on the face as that was cut.", "rev-vdW-DF2": -0.59, "r²SCAN+rVV10": -0.72, "optB88-vdW": -0.42, "RPBE": -0.98}, {"member": "C54-TiSi₂(111)", "rev-vdW-DF2": 0.1, "r²SCAN+rVV10": 0.16, "optB88-vdW": 0.21, "RPBE": 0.26}, {"member": "C54-TiSi₂(131)", "rev-vdW-DF2": -0.02, "r²SCAN+rVV10": 0.1, "optB88-vdW": 0.0, "RPBE": 0.06}, {"member": "Ti₅Si₃(0001)", "note": "SiHOCH(CH3)2* has no spin in r²SCAN+rVV10, which would make the slab a stronger magnet. Its energy includes rev-vdW-DF2's change with spin less the clean slab's, of -0.01 eV. SiHOCH(CH3)2* had the program's warning on its electronic state: unconfirmed state. SiOCH(CH3)2* has no spin in r²SCAN+rVV10, which would make the slab a stronger magnet. Its energy includes rev-vdW-DF2's change with spin less the clean slab's, of -0.01 eV. SiOCH(CH3)2* had the program's warning on its electronic state: unconfirmed state. H* has no spin in r²SCAN+rVV10, which would make the slab a stronger magnet. Its energy includes rev-vdW-DF2's change with spin less the clean slab's, of -0.03 eV. H* had the program's warning on its electronic state: changed order, unconfirmed state.", "rev-vdW-DF2": -0.59, "r²SCAN+rVV10": -0.6, "optB88-vdW": -0.56, "RPBE": -0.52}], "agreement": {"margin": 0.05, "all methods but RPBE": {"on_each_member's_sign": {"agree": 3, "disagree": 0, "too_close_to_tell": 1}, "on_each_pair's_order": {"agree": 5, "disagree": 1}}, "all methods": {"on_each_member's_sign": {"agree": 3, "disagree": 0, "too_close_to_tell": 1}, "on_each_pair's_order": {"agree": 5, "disagree": 1}}, "r²SCAN+rVV10 against rev-vdW-DF2": {"on_each_member's_sign": {"agree": 3, "disagree": 0, "too_close_to_tell": 1}, "on_each_pair's_order": {"agree": 5, "disagree": 0, "too_close_to_tell": 1}, "mean_difference": 0.01, "mean_absolute_difference_as_percent_of_the_mean_size": 24.6, "mean_absolute_difference_in_changes_between_members_as_percent_of_their_mean_size": 31.1}, "optB88-vdW against rev-vdW-DF2": {"on_each_member's_sign": {"agree": 3, "disagree": 0, "too_close_to_tell": 1}, "on_each_pair's_order": {"agree": 5, "disagree": 0, "too_close_to_tell": 1}, "mean_difference": 0.0825, "mean_absolute_difference_as_percent_of_the_mean_size": 25.4, "mean_absolute_difference_in_changes_between_members_as_percent_of_their_mean_size": 20.1}, "RPBE against rev-vdW-DF2": {"on_each_member's_sign": {"agree": 3, "disagree": 0, "too_close_to_tell": 1}, "on_each_pair's_order": {"agree": 5, "disagree": 0, "too_close_to_tell": 1}, "mean_difference": -0.02, "mean_absolute_difference_as_percent_of_the_mean_size": 53.8, "mean_absolute_difference_in_changes_between_members_as_percent_of_their_mean_size": 62.9}}}, {"quantity": "the barrier, as the rise from the reactants to the highest of them, the top and the products, in eV", "methods_and_checks": ["Plane-wave PAW DFT. rev-vdW-DF2 made the structures and vibrations, from starts that learned potentials proposed, and r²SCAN+rVV10, optB88-vdW and RPBE are single points on those structures. optB88-vdW is close kin to rev-vdW-DF2, so their agreement shows little, and RPBE has no dispersion, so it binds large fragments too weakly. A star marks what is adsorbed. Each fragment is alone in its cell on a clean face, where a film that grows is crowded and rough. Energies are electronic, with no zero-point energy unless they say so. Against 15 barriers of small molecules on Ru, Rh, Ir and NiAl, derived from measurements (three are those of functionals that match molecular beams, one of them RPBE), the mean absolute error was 0.41 eV (46% of the mean size) in rev-vdW-DF2, 0.50 (55%) in r²SCAN+rVV10, 0.35 (39%) in optB88-vdW and 0.16 (18%) in RPBE. On average rev-vdW-DF2 put the 7 from the gas 0.56 eV (77%) too low, the 5 splittings on the surface 0.29 eV (31%) too low and the 3 recombinations 0.28 eV (22%) too high. In rev-vdW-DF2, 29 differences between them of over 0.2 eV (0.87 on average) were 58% off, and 86% had the right sign. So rev-vdW-DF2 missed our pass mark (0.2 eV and 25%, with differences under 50% off and 85% right in sign). RPBE met it. Trends between faces are barely tested. No measured case had a halogen, a precursor or a large ligand, or was on Mo or a silicide."], "members": [{"member": "C49-TiSi₂(021)", "note": "SiHOCH(CH3)2* moves an atom of the slab by 1.03 Å, so it doesn't simply lie on the face as that was cut.", "rev-vdW-DF2": 0.17, "r²SCAN+rVV10": 0.18, "optB88-vdW": 0.33, "RPBE": 0.0}, {"member": "C54-TiSi₂(111)", "rev-vdW-DF2": 0.56, "r²SCAN+rVV10": 0.67, "optB88-vdW": 0.68, "RPBE": 0.71}, {"member": "C54-TiSi₂(131)", "rev-vdW-DF2": 0.57, "r²SCAN+rVV10": 0.68, "optB88-vdW": 0.56, "RPBE": 0.61}, {"member": "Ti₅Si₃(0001)", "note": "SiHOCH(CH3)2* has no spin in r²SCAN+rVV10, which would make the slab a stronger magnet. Its energy includes rev-vdW-DF2's change with spin less the clean slab's, of -0.01 eV. SiHOCH(CH3)2* had the program's warning on its electronic state: unconfirmed state. SiOCH(CH3)2* has no spin in r²SCAN+rVV10, which would make the slab a stronger magnet. Its energy includes rev-vdW-DF2's change with spin less the clean slab's, of -0.01 eV. SiOCH(CH3)2* had the program's warning on its electronic state: unconfirmed state. H* has no spin in r²SCAN+rVV10, which would make the slab a stronger magnet. Its energy includes rev-vdW-DF2's change with spin less the clean slab's, of -0.03 eV. H* had the program's warning on its electronic state: changed order, unconfirmed state. The top has no spin in r²SCAN+rVV10, which would make the slab a stronger magnet. Its energy includes rev-vdW-DF2's change with spin less the clean slab's, of -0.01 eV. The top had the program's warning on its electronic state: unconfirmed state. ", "rev-vdW-DF2": 0.69, "r²SCAN+rVV10": 0.75, "optB88-vdW": 0.73, "RPBE": 0.76}], "agreement": {"margin": 0.05, "all methods but RPBE": {"on_each_member's_sign": {"agree": 4, "disagree": 0}, "on_each_pair's_order": {"agree": 4, "disagree": 0, "too_close_to_tell": 2}}, "all methods": {"on_each_member's_sign": {"agree": 3, "disagree": 0, "too_close_to_tell": 1}, "on_each_pair's_order": {"agree": 4, "disagree": 0, "too_close_to_tell": 2}}, "r²SCAN+rVV10 against rev-vdW-DF2": {"on_each_member's_sign": {"agree": 4, "disagree": 0}, "on_each_pair's_order": {"agree": 5, "disagree": 0, "too_close_to_tell": 1}, "mean_difference": 0.0725, "mean_absolute_difference_as_percent_of_the_mean_size": 14.6, "mean_absolute_difference_in_changes_between_members_as_percent_of_their_mean_size": 22.3}, "optB88-vdW against rev-vdW-DF2": {"on_each_member's_sign": {"agree": 4, "disagree": 0}, "on_each_pair's_order": {"agree": 4, "disagree": 0, "too_close_to_tell": 2}, "mean_difference": 0.0775, "mean_absolute_difference_as_percent_of_the_mean_size": 16.6, "mean_absolute_difference_in_changes_between_members_as_percent_of_their_mean_size": 37.6}, "RPBE against rev-vdW-DF2": {"on_each_member's_sign": {"agree": 3, "disagree": 0, "too_close_to_tell": 1}, "on_each_pair's_order": {"agree": 4, "disagree": 0, "too_close_to_tell": 2}, "mean_difference": 0.0225, "mean_absolute_difference_as_percent_of_the_mean_size": 21.6, "mean_absolute_difference_in_changes_between_members_as_percent_of_their_mean_size": 63.1}}}]}